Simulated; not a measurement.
{"material": "amorphous SiO₂/largely crystalline HfO₂ with an oxide layer of 75% Gd and 25% V", "family": "dipole layers between amorphous silica and largely crystalline hafnia", "design": {"dopant": "V", "codopant": "Gd", "share": 75}, "added_cations_1e14_per_cm2": {"Gd": 5.44, "V": 1.81}, "method": "Learned potentials made this structure. NEP89 quenched the two films, and PET-MAD relaxed them, and then, with every mass set to 25 u, melted the middle of the stack at 5000 K, held it at 3200 K for 4.5 ps, cooled it to 1400 K in 9 ps and then to 100 K, and relaxed it. r²SCAN in VASP at 420 eV (PAW, Γ point, dipole correction) then relaxed it for up to 12 steps, towards 0.12 eV/Å. Atoms tagged 0 stayed where the potentials put them, and those tagged 2 moved as one body. A threshold shift is the vacuum step of a blank, which is the same stack with a layer of HfO₂, less this stack's. The learned potential is poor for open 4f shells, so it melted Y in place of Gd, and only the DFT relaxation tells the two apart. There Gd is trivalent, with its 4f electrons held in the core, so their levels are left out of the gap. Our DFT code has no PAW file of Eu, Gd or Yb with 4f in the core, so VASP calculated these cells. The undoped ones are our DFT code's.", "check_against_measurements": "This method missed its check: for six elements, differences between mean shifts were 0.32 V off, where 0.25 was allowed and predicting no change gives 0.44. That supports a large change's direction, and not its size. The other quantities are unchecked. Measured with Gd alone, in other stacks: about −0.35 V from a cap of unknown dose, though +0.11 V without the gate's silicon overlayer (Caraveo-Frescas et al., Applied Physics Letters, 2012). No measured shift was compared for V.", "limits": "There is no silicon channel, gate metal or fixed charge, and the layer was put at the interface by hand. The potentials have no explicit long-range electrostatics. PET-MAD's energies favour large dipoles more than r²SCAN's do, so it probably exaggerates differences between layers. The slab's free faces can set its gap. The melt's height is fixed by an assumed volume for each oxide, which the added thickness mostly repeats.", "note": "This is one small glass. Its step scatters from glass to glass by 0.6 to 1.2 V, depending on the layer, so only the mean of many is a prediction. A state's shares are of its weight inside VASP's PAW spheres, and another division would give other shares.", "zero_of_the_shifts": "The blank only adds HfO₂ to HfO₂, which should shift nothing, yet its vacuum step lies 0.26 ± 0.05 V from that of the stack with no layer, for an unknown cause. So the zero of these shifts is unsure by about that much, and those from the blank were mostly more negative than the measured ones.", "threshold_shift_of_all_cells_V": {"mean": -0.349, "standard_error": 0.066, "cells": 128, "mean_from_the_stack_with_no_layer": -0.084}, "r2SCAN": {"vacuum_step_hafnia_less_silica_eV": -1.473, "slab_gap_eV": 1.83, "highest_filled_state_shares": {"O": 0.94, "Si": 0.01, "Hf": 0.02, "Gd": 0.03, "V": 0.0}, "lowest_empty_state_shares": {"O": 0.12, "Si": 0.0, "Hf": 0.05, "Gd": 0.0, "V": 0.83}, "threshold_shift_V": -0.152, "largest_force_left_eV_per_angstrom": 0.118, "dopants": {"Gd": {"effective_coordination_number": 5.79, "oxygen_bond_angstrom": 2.319, "share_of_its_oxygens_on_Si": 0.59, "share_of_its_oxygens_on_Hf": 0.45}, "V": {"effective_coordination_number": 5.06, "oxygen_bond_angstrom": 1.853, "share_of_its_oxygens_on_Si": 0.27, "share_of_its_oxygens_on_Hf": 0.64}}, "Si_O_Si_bridges": 40, "oxygens_on_one_Si": 16, "O_O_bonds": 0}, "structure_from_the_learned_potentials": {"cell_angstrom": [10.5, 10.5, 30.0], "elements": "O Si O O O O O O O O O O O Si Si Si O O Si Si O O O O Si Si O Si Si O Si O Si O O O O Si O Si Si O O O Si O O O O O Si O O O O O O O Si O Si O Si O O Si Si Si Si O O O O Hf O O O Hf O O O Hf O O Hf O O Hf Hf O O Hf O O O O Hf O O O O Hf Hf O Hf O Hf Hf O Hf O O O Hf O O Hf O O Hf O O O Hf Hf O Hf O O O O Hf Hf O O Hf O O O O O Hf O O O O O O O Gd O V O O Gd Gd O O O O O Gd V O Gd Gd", "tags": "1001100011101111001100100000111001101100011111010110100111100001110011001211212221112211222111111221212222212112122211212211211122122112211122211111111111111111111111", "positions_angstrom": [[2.48, 8.634, 12.907], [8.002, 7.991, 6.335], [7.133, 3.147, 7.706], [7.85, 6.586, 9.821], [2.799, 6.665, 11.098], [8.863, 3.274, 5.799], [6.727, 7.056, 5.949], [1.797, 2.548, 8.785], [8.719, 6.358, 15.062], [2.186, 7.111, 18.809], [5.136, 5.669, 10.36], [3.029, 1.208, 6.871], [1.293, 8.804, 10.576], [4.135, 8.091, 15.713], [7.373, 3.034, 15.793], [1.762, 1.886, 13.915], [7.755, 9.486, 5.674], [6.931, 1.698, 5.45], [3.809, 3.073, 12.112], [2.548, 8.218, 11.368], [6.109, 5.636, 8.082], [7.339, 0.576, 7.81], [0.092, 3.108, 10.855], [2.779, 5.827, 8.687], [5.842, 5.8, 6.494], [6.678, 1.872, 8.577], [9.803, 2.257, 8.254], [6.895, 0.259, 6.251], [4.954, 9.277, 9.739], [10.179, 9.909, 12.453], [9.534, 4.972, 14.649], [10.271, 7.116, 8.466], [10.006, 3.238, 6.936], [9.459, 4.325, 18.988], [4.868, 1.931, 11.544], [5.298, 10.439, 6.253], [4.258, 3.724, 13.487], [6.278, 1.156, 11.234], [10.113, 4.796, 7.382], [2.876, 5.554, 7.087], [8.895, 7.682, 9.125], [7.08, 2.062, 10.132], [8.903, 7.027, 18.692], [5.978, 10.357, 10.281], [9.888, 3.147, 12.361], [2.117, 9.675, 18.867], [8.03, 8.326, 7.92], [3.276, 4.064, 10.916], [1.516, 6.285, 6.502], [4.781, 9.241, 14.749], [10.462, 9.712, 10.873], [4.183, 9.732, 8.419], [6.637, 0.435, 12.632], [0.881, 2.665, 6.286], [4.234, 6.1, 6.364], [9.256, 8.845, 10.186], [0.373, 5.057, 15.528], [3.909, 9.105, 10.99], [3.499, 5.516, 10.195], [3.01, 3.944, 6.894], [10.464, 6.344, 7.043], [6.355, 4.455, 5.679], [4.367, 0.51, 7.457], [1.997, 0.348, 14.372], [0.231, 0.615, 10.071], [6.258, 6.432, 9.46], [2.219, 2.569, 7.205], [7.271, 3.165, 6.094], [0.351, 2.143, 9.538], [5.673, 7.923, 9.37], [9.401, 7.14, 6.036], [5.075, 1.674, 8.359], [4.141, 8.904, 17.147], [9.14, 10.087, 24.123], [5.668, 6.894, 18.86], [0.389, 4.58, 20.897], [5.639, 8.623, 22.729], [9.093, 5.861, 20.381], [2.14, 0.846, 22.543], [2.14, 3.371, 22.731], [7.39, 0.88, 24.498], [3.84, 8.521, 19.182], [4.712, 1.332, 14.692], [9.365, 1.986, 19.066], [7.389, 7.504, 23.019], [3.888, 6.131, 24.49], [3.689, 4.672, 20.414], [3.532, 3.361, 18.736], [2.14, 10.088, 24.124], [3.891, 8.939, 24.55], [9.138, 0.84, 22.54], [5.69, 0.611, 20.393], [7.425, 7.194, 20.877], [9.887, 4.652, 13.037], [5.074, 6.814, 15.733], [7.426, 9.923, 20.682], [8.903, 7.93, 16.301], [3.89, 0.881, 24.494], [2.14, 8.621, 22.732], [7.268, 8.765, 17.087], [5.64, 6.097, 22.537], [2.082, 5.855, 20.424], [3.89, 2.256, 23.023], [9.14, 3.366, 22.734], [5.64, 4.84, 24.119], [7.387, 3.69, 24.549], [3.888, 7.507, 23.021], [7.531, 3.105, 19.157], [7.389, 8.938, 24.546], [7.39, 8.456, 19.211], [3.862, 9.955, 20.654], [0.391, 3.688, 24.549], [7.425, 4.685, 20.527], [5.641, 10.089, 24.123], [9.141, 8.618, 22.731], [0.387, 6.129, 24.499], [9.169, 0.51, 20.437], [3.859, 7.182, 20.849], [9.143, 6.09, 22.538], [2.165, 0.634, 20.372], [2.134, 6.095, 22.54], [3.89, 3.69, 24.549], [3.633, 4.747, 17.202], [0.428, 8.531, 19.064], [0.389, 7.501, 23.024], [6.369, 1.448, 18.626], [5.559, 5.645, 20.429], [0.425, 9.99, 20.653], [0.39, 8.937, 24.55], [7.389, 6.132, 24.49], [7.537, 3.756, 17.235], [2.139, 4.839, 24.122], [7.388, 2.253, 23.024], [0.408, 2.046, 20.949], [1.814, 2.123, 18.967], [0.39, 2.252, 23.023], [5.64, 3.373, 22.728], [7.375, 1.972, 20.925], [9.351, 9.334, 15.01], [9.17, 9.571, 18.888], [5.642, 0.847, 22.542], [9.14, 4.838, 24.123], [0.388, 0.878, 24.494], [5.573, 4.071, 18.986], [4.198, 2.189, 17.019], [2.419, 2.836, 15.054], [5.869, 3.658, 15.453], [0.289, 7.972, 16.991], [2.57, 7.642, 15.461], [1.801, 5.965, 16.796], [0.229, 2.204, 13.512], [4.231, 2.762, 15.315], [0.331, 7.216, 20.721], [8.557, 3.681, 14.918], [4.05, 10.344, 13.129], [5.804, 0.054, 16.853], [8.526, 2.332, 12.377], [3.975, 1.966, 20.533], [5.629, 9.571, 18.986], [2.622, 1.958, 12.505], [1.616, 4.498, 18.794], [8.566, 0.621, 13.674], [0.316, 3.319, 19.586], [7.402, 1.418, 15.644], [5.72, 5.351, 17.039], [0.994, 8.974, 14.472]]}, "structure_after_r2SCAN": {"cell_angstrom": [10.5, 10.5, 30.0], "elements": "O Si O O O O O O O O O O O Si Si Si O O Si Si O O O O Si Si O Si Si O Si O Si O O O O Si O Si Si O O O Si O O O O O Si O O O O O O O Si O Si O Si O O Si Si Si Si O O O O Hf O O O Hf O O O Hf O O Hf O O Hf Hf O O Hf O O O O Hf O O O O Hf Hf O Hf O Hf Hf O Hf O O O Hf O O Hf O O Hf O O O Hf Hf O Hf O O O O Hf Hf O O Hf O O O O O Hf O O O O O O O Gd O V O O Gd Gd O O O O O Gd V O Gd Gd", "tags": "1001100011101111001100100000111001101100011111010110100111100001110011001211212221112211222111111221212222212112122211212211211122122112211122211111111111111111111111", "positions_angstrom": [[2.434, 8.713, 12.814], [8.002, 7.991, 6.335], [7.133, 3.147, 7.706], [7.87, 6.567, 9.815], [2.744, 6.623, 11.123], [8.863, 3.274, 5.799], [6.727, 7.056, 5.949], [1.797, 2.548, 8.785], [8.418, 6.237, 14.94], [2.226, 7.153, 18.484], [5.117, 5.735, 10.356], [3.029, 1.208, 6.871], [1.284, 8.758, 10.468], [4.167, 8.068, 15.426], [7.383, 2.992, 15.569], [1.702, 1.95, 13.848], [7.755, 9.486, 5.674], [6.931, 1.698, 5.45], [3.781, 3.144, 12.092], [2.52, 8.194, 11.312], [6.109, 5.636, 8.082], [7.339, 0.576, 7.81], [0.092, 3.124, 10.778], [2.779, 5.827, 8.687], [5.842, 5.8, 6.494], [6.678, 1.872, 8.577], [9.803, 2.257, 8.254], [6.895, 0.259, 6.251], [4.971, 9.275, 9.724], [10.247, 9.915, 12.384], [9.385, 4.993, 14.416], [10.271, 7.116, 8.466], [10.006, 3.238, 6.936], [9.484, 4.369, 18.659], [4.91, 2.042, 11.605], [5.298, 10.439, 6.253], [4.116, 3.873, 13.465], [6.29, 1.219, 11.25], [10.113, 4.796, 7.382], [2.876, 5.554, 7.087], [8.895, 7.682, 9.125], [7.076, 2.083, 10.116], [8.704, 6.953, 18.255], [5.875, 10.432, 10.314], [9.816, 3.167, 12.228], [2.168, 9.739, 18.513], [8.03, 8.326, 7.92], [3.276, 4.064, 10.849], [1.516, 6.285, 6.502], [4.752, 9.326, 14.565], [10.488, 9.701, 10.806], [4.183, 9.732, 8.419], [6.623, 0.434, 12.614], [0.881, 2.665, 6.286], [4.234, 6.1, 6.364], [9.238, 8.859, 10.174], [0.26, 5.231, 15.204], [3.897, 9.017, 10.917], [3.487, 5.532, 10.183], [3.01, 3.944, 6.894], [10.464, 6.344, 7.043], [6.355, 4.455, 5.679], [4.367, 0.51, 7.457], [1.915, 0.422, 14.327], [0.271, 0.602, 10.019], [6.274, 6.446, 9.455], [2.219, 2.569, 7.205], [7.271, 3.165, 6.094], [0.361, 2.133, 9.507], [5.766, 7.966, 9.358], [9.401, 7.14, 6.036], [5.075, 1.674, 8.359], [4.164, 8.8, 16.894], [9.149, 10.118, 23.758], [5.625, 6.952, 18.567], [0.416, 4.614, 20.553], [5.649, 8.654, 22.365], [9.08, 5.902, 20.01], [2.149, 0.877, 22.178], [2.15, 3.402, 22.367], [7.4, 0.911, 24.134], [3.872, 8.536, 18.888], [4.598, 1.458, 14.56], [9.389, 2.01, 18.754], [7.398, 7.536, 22.655], [3.898, 6.162, 24.126], [3.709, 4.731, 20.084], [3.584, 3.386, 18.447], [2.15, 10.119, 23.76], [3.9, 8.97, 24.186], [9.147, 0.871, 22.175], [5.711, 0.651, 20.062], [7.444, 7.231, 20.532], [9.719, 4.708, 12.806], [5.134, 6.819, 15.315], [7.429, 9.965, 20.345], [8.827, 7.818, 16.135], [3.9, 0.912, 24.13], [2.15, 8.652, 22.367], [7.229, 8.774, 16.806], [5.65, 6.128, 22.173], [2.093, 5.887, 20.081], [3.899, 2.287, 22.659], [9.149, 3.397, 22.37], [5.65, 4.871, 23.755], [7.396, 3.721, 24.185], [3.898, 7.538, 22.656], [7.545, 3.142, 18.872], [7.398, 8.97, 24.182], [7.353, 8.498, 18.881], [3.872, 10.007, 20.335], [0.401, 3.718, 24.185], [7.44, 4.729, 20.209], [5.65, 10.12, 23.758], [9.151, 8.649, 22.367], [0.397, 6.16, 24.135], [9.174, 0.508, 20.095], [3.856, 7.218, 20.532], [9.153, 6.121, 22.174], [2.201, 0.669, 20.03], [2.144, 6.126, 22.176], [3.9, 3.721, 24.184], [3.748, 4.626, 16.746], [0.523, 8.596, 18.719], [0.399, 7.532, 22.66], [6.409, 1.501, 18.342], [5.57, 5.676, 20.103], [0.466, 10.047, 20.289], [0.4, 8.968, 24.186], [7.399, 6.162, 24.126], [7.597, 3.758, 16.974], [2.149, 4.87, 23.758], [7.398, 2.284, 22.66], [0.428, 2.074, 20.604], [1.831, 2.171, 18.64], [0.4, 2.284, 22.659], [5.649, 3.404, 22.364], [7.403, 1.998, 20.6], [9.272, 9.206, 14.829], [9.193, 9.513, 18.607], [5.652, 0.878, 22.178], [9.15, 4.869, 23.758], [0.397, 0.909, 24.13], [5.603, 4.13, 18.678], [4.214, 2.121, 16.902], [2.317, 2.92, 15.0], [5.904, 3.638, 15.227], [0.277, 7.976, 16.727], [2.611, 7.596, 15.218], [1.852, 5.89, 16.454], [0.192, 2.297, 13.4], [4.155, 2.919, 15.23], [0.314, 7.24, 20.315], [8.587, 3.585, 14.689], [3.996, 10.445, 12.944], [5.702, 0.115, 16.53], [8.496, 2.289, 12.217], [3.985, 2.021, 20.2], [5.621, 9.623, 18.685], [2.61, 2.006, 12.457], [1.682, 4.542, 18.46], [8.588, 0.567, 13.578], [0.344, 3.322, 19.254], [7.393, 1.383, 15.463], [5.876, 5.442, 16.698], [0.964, 8.989, 14.439]]}, "run_times": ["melt and quench of 2 cells with the learned potential PET-MAD, 64 runs (166 atoms): 2,123 to 7,068 s each on 4 vCPUs (AMD EPYC, Intel Xeon).", "r²SCAN relaxation in VASP, 128 runs (166 atoms): 1,186 to 7,533 s each on 16 vCPUs (AMD EPYC, Intel Xeon).", "HSE06 single point in VASP, 4 runs (166 atoms): 1,596 to 2,105 s each on 16 vCPUs (AMD EPYC)."]}